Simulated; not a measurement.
{"material": "amorphous SiO₂/largely crystalline HfO₂ with an oxide layer of 75% Sr and 25% V", "family": "dipole layers between amorphous silica and largely crystalline hafnia", "design": {"dopant": "V", "codopant": "Sr", "share": 75}, "added_cations_1e14_per_cm2": {"Sr": 5.44, "V": 1.81}, "method": "Learned potentials made this structure. NEP89 quenched the two films, and PET-MAD relaxed them, and then, with every mass set to 25 u, melted the middle of the stack at 5000 K, held it at 3200 K for 4.5 ps, cooled it to 1400 K in 9 ps and then to 100 K, and relaxed it. r²SCAN at 500 eV (PAW, Γ point, dipole correction) then relaxed it for up to 12 steps, towards 0.12 eV/Å. Atoms tagged 0 stayed where the potentials put them, and those tagged 2 moved as one body. The undoped stacks' and crystalline oxides' values were calculated beforehand in the DFT code, with the same PAW files. A threshold shift is the vacuum step of a blank, which is the same stack with a layer of HfO₂, less this stack's.", "check_against_measurements": "This method missed its check: for six elements, differences between mean shifts were 0.32 V off, where 0.25 was allowed and predicting no change gives 0.44. That supports a large change's direction, and not its size. The other quantities are unchecked. Measured with Sr alone, in other stacks: the most negative of five caps of unknown dose (Kirsch et al., Applied Physics Letters, 2008), whose shifts were 0.25 to 0.6 V in size (Sivasubramani et al., VLSI Symposium 2007). No measured shift was compared for V.", "limits": "There is no silicon channel, gate metal or fixed charge, and the layer was put at the interface by hand. The potentials have no explicit long-range electrostatics. PET-MAD's energies favour large dipoles more than r²SCAN's do, so it probably exaggerates differences between layers. The slab's free faces can set its gap. The melt's height is fixed by an assumed volume for each oxide, which the added thickness mostly repeats.", "note": "This is one small glass. Its step scatters from glass to glass by 0.6 to 1.2 V, depending on the layer, so only the mean of many is a prediction. A state's shares are as the DFT code divides it among the atoms, and another division would give other shares.", "zero_of_the_shifts": "The blank only adds HfO₂ to HfO₂, which should shift nothing, yet its vacuum step lies 0.26 ± 0.05 V from that of the stack with no layer, for an unknown cause. So the zero of these shifts is unsure by about that much, and those from the blank were mostly more negative than the measured ones.", "threshold_shift_of_all_cells_V": {"mean": -0.966, "standard_error": 0.083, "cells": 128, "mean_from_the_stack_with_no_layer": -0.702}, "r2SCAN": {"vacuum_step_hafnia_less_silica_eV": -0.312, "slab_gap_eV": 2.375, "highest_filled_state_shares": {"O": 0.94, "Si": 0.04, "Hf": 0.0, "Sr": 0.01, "V": 0.0}, "lowest_empty_state_shares": {"O": 0.29, "Si": 0.0, "Hf": 0.02, "Sr": 0.01, "V": 0.68}, "threshold_shift_V": -1.105, "largest_force_left_eV_per_angstrom": 0.083, "dopants": {"Sr": {"effective_coordination_number": 4.94, "oxygen_bond_angstrom": 2.493, "share_of_its_oxygens_on_Si": 0.67, "share_of_its_oxygens_on_Hf": 0.33}, "V": {"effective_coordination_number": 3.85, "oxygen_bond_angstrom": 1.705, "share_of_its_oxygens_on_Si": 0.25, "share_of_its_oxygens_on_Hf": 0.38}}, "Si_O_Si_bridges": 41, "oxygens_on_one_Si": 14, "O_O_bonds": 0}, "structure_from_the_learned_potentials": {"cell_angstrom": [10.5, 10.5, 30.0], "elements": "O O O O O O Si O O O O O Si Si O O Si O O Si O O Si Si O O O Si O Si Si O O O O O Si O O O Si O O Si Si Si O Si Si Si Si Si O O Si Si O O O O O Si O O Si O O O O O O O Hf O Hf Hf O Hf Hf Hf O Hf O O O O O O O Hf Hf O Hf Hf O O O O Hf O O O Hf O O O O Hf O O O O O Hf O O O Hf Hf Hf O Hf O O O Hf Hf O O O O O O O O O O Hf Hf O O O Hf O O O O O O O Sr O V Sr O O Sr O Sr Sr O Sr V", "tags": "1101110100001111010000111111010101100110101000101111100111111001100000012111212122221221212121112122112121121112211121111222212211221222212111221111111111111111111", "positions_angstrom": [[6.982, 4.386, 11.054], [3.014, 8.579, 15.934], [5.738, 10.232, 6.601], [1.981, 9.594, 13.61], [2.825, 4.323, 13.222], [5.057, 2.527, 9.998], [6.43, 6.566, 7.83], [9.079, 6.212, 10.911], [1.25, 0.537, 7.715], [0.655, 1.933, 5.594], [3.642, 8.702, 7.04], [6.142, 5.999, 9.351], [6.06, 2.403, 13.746], [5.232, 7.016, 10.255], [10.061, 1.391, 9.451], [4.268, 0.34, 11.077], [0.728, 7.141, 8.231], [2.331, 1.856, 9.742], [9.621, 7.134, 5.684], [8.644, 1.46, 8.569], [10.139, 5.967, 7.988], [3.02, 0.403, 5.922], [1.668, 5.458, 13.189], [8.037, 0.486, 15.24], [5.292, 8.877, 12.829], [9.193, 1.22, 14.387], [0.433, 7.937, 12.145], [8.031, 5.363, 11.922], [0.461, 9.756, 5.489], [4.536, 9.274, 11.397], [0.999, 1.764, 8.751], [2.403, 6.905, 13.393], [2.16, 6.698, 7.578], [0.857, 7.209, 9.815], [6.557, 2.12, 12.182], [4.944, 6.432, 7.115], [1.363, 0.512, 6.098], [7.683, 2.302, 9.627], [8.071, 9.408, 15.104], [7.773, 0.113, 8.343], [3.936, 1.328, 9.806], [8.379, 9.39, 6.172], [7.267, 6.672, 12.611], [7.14, 9.61, 7.229], [4.124, 10.233, 6.979], [3.674, 7.267, 7.75], [6.388, 3.719, 14.525], [10.28, 2.947, 6.579], [0.097, 6.687, 11.139], [5.791, 7.224, 13.011], [1.946, 8.355, 12.653], [6.558, 2.854, 10.705], [8.364, 0.893, 16.819], [0.056, 8.493, 7.635], [9.87, 8.713, 6.182], [2.987, 2.93, 14.086], [6.552, 1.096, 14.682], [0.914, 5.389, 11.765], [4.387, 2.15, 13.698], [5.556, 7.03, 14.567], [2.007, 0.262, 17.059], [9.252, 5.818, 6.632], [8.962, 2.128, 7.117], [5.675, 8.601, 10.433], [3.133, 9.574, 17.154], [9.746, 4.379, 5.988], [3.961, 7.389, 9.346], [6.796, 8.162, 7.893], [7.65, 5.815, 7.037], [4.055, 0.388, 8.473], [0.745, 3.134, 7.894], [3.048, 8.613, 11.463], [5.182, 6.633, 22.981], [8.71, 4.201, 20.728], [5.377, 0.479, 18.899], [8.779, 5.601, 19.236], [5.181, 2.749, 24.454], [6.938, 8.38, 20.305], [3.432, 4.045, 24.084], [1.525, 0.315, 19.146], [1.682, 2.75, 24.457], [6.933, 9.296, 24.082], [10.432, 0.266, 22.696], [6.932, 2.795, 22.5], [7.0, 6.973, 18.754], [5.184, 8.001, 24.452], [5.182, 10.442, 24.506], [5.086, 2.296, 17.289], [3.43, 2.794, 22.499], [1.582, 5.587, 19.137], [3.432, 9.296, 24.082], [8.659, 9.47, 20.577], [6.93, 4.045, 24.084], [10.443, 3.003, 20.394], [5.259, 6.929, 20.82], [1.774, 4.14, 20.57], [3.432, 0.267, 22.692], [10.341, 9.631, 18.715], [8.68, 6.632, 22.982], [10.435, 8.046, 22.496], [1.615, 1.644, 20.856], [8.691, 1.653, 20.783], [10.432, 9.293, 24.083], [10.393, 4.378, 18.877], [3.433, 5.518, 22.695], [10.296, 7.538, 15.687], [5.276, 1.66, 20.831], [1.681, 6.631, 22.98], [5.049, 9.395, 20.22], [10.422, 6.888, 18.963], [7.013, 1.755, 18.879], [8.682, 8.0, 24.453], [8.681, 10.442, 24.511], [6.976, 3.039, 20.412], [5.079, 4.127, 20.349], [2.778, 9.004, 18.62], [10.433, 2.793, 22.502], [8.706, 0.418, 18.958], [10.388, 8.345, 20.372], [3.406, 2.805, 20.398], [9.042, 5.443, 16.74], [5.183, 1.382, 22.981], [3.433, 8.045, 22.497], [1.682, 5.191, 24.507], [5.181, 5.191, 24.509], [5.391, 5.694, 19.159], [1.682, 1.382, 22.984], [8.683, 2.751, 24.457], [7.1, 4.436, 18.808], [10.451, 1.658, 18.87], [8.678, 5.191, 24.51], [6.93, 5.518, 22.694], [1.684, 6.866, 20.811], [6.935, 8.046, 22.496], [1.681, 8.0, 24.451], [6.934, 0.27, 22.694], [1.683, 10.441, 24.509], [3.369, 8.139, 20.361], [10.431, 4.045, 24.086], [7.033, 9.692, 18.689], [3.507, 6.504, 18.965], [8.623, 6.919, 20.821], [8.684, 1.383, 22.985], [10.43, 5.518, 22.696], [5.036, 5.028, 17.142], [1.628, 9.426, 20.691], [3.043, 3.789, 18.448], [3.428, 1.191, 19.166], [0.676, 5.195, 14.461], [4.919, 6.507, 11.767], [7.507, 3.276, 16.603], [1.732, 1.999, 14.018], [4.082, 3.574, 17.103], [4.293, 10.243, 14.578], [4.666, 10.14, 17.155], [3.207, 3.587, 15.605], [10.178, 2.585, 12.824], [1.433, 5.787, 17.005], [7.498, 7.5, 16.149], [3.518, 6.356, 15.601], [8.854, 4.454, 12.897], [0.405, 10.091, 15.315], [0.047, 5.958, 16.002]]}, "structure_after_r2SCAN": {"cell_angstrom": [10.5, 10.5, 30.0], "elements": "O O O O O O Si O O O O O Si Si O O Si O O Si O O Si Si O O O Si O Si Si O O O O O Si O O O Si O O Si Si Si O Si Si Si Si Si O O Si Si O O O O O Si O O Si O O O O O O O Hf O Hf Hf O Hf Hf Hf O Hf O O O O O O O Hf Hf O Hf Hf O O O O Hf O O O Hf O O O O Hf O O O O O Hf O O O Hf Hf Hf O Hf O O O Hf Hf O O O O O O O O O O Hf Hf O O O Hf O O O O O O O Sr O V Sr O O Sr O Sr Sr O Sr V", "tags": "1101110100001111010000111111010101100110101000101111100111111001100000012111212122221221212121112122112121121112211121111222212211221222212111221111111111111111111", "positions_angstrom": [[6.977, 4.364, 11.091], [2.84, 8.45, 15.934], [5.738, 10.232, 6.601], [1.919, 9.533, 13.654], [2.986, 4.341, 13.103], [5.07, 2.492, 10.04], [6.43, 6.566, 7.83], [9.048, 6.217, 10.948], [1.25, 0.537, 7.715], [0.655, 1.933, 5.594], [3.642, 8.702, 7.04], [6.142, 5.999, 9.351], [6.135, 2.282, 13.743], [5.226, 7.007, 10.254], [10.06, 1.378, 9.432], [4.247, 0.305, 11.082], [0.728, 7.141, 8.231], [2.342, 1.855, 9.724], [9.621, 7.134, 5.684], [8.644, 1.46, 8.569], [10.139, 5.967, 7.988], [3.02, 0.403, 5.922], [1.738, 5.38, 13.099], [7.95, 0.191, 15.261], [5.221, 8.808, 12.874], [9.182, 0.839, 14.44], [0.399, 7.911, 12.156], [8.027, 5.337, 11.964], [0.461, 9.756, 5.489], [4.504, 9.245, 11.432], [0.999, 1.764, 8.751], [2.373, 6.86, 13.378], [2.16, 6.698, 7.578], [0.824, 7.215, 9.815], [6.656, 2.048, 12.175], [4.944, 6.432, 7.115], [1.363, 0.512, 6.098], [7.684, 2.319, 9.603], [7.844, 9.117, 15.137], [7.773, 0.113, 8.343], [3.934, 1.31, 9.821], [8.379, 9.39, 6.172], [7.214, 6.615, 12.68], [7.14, 9.61, 7.229], [4.124, 10.233, 6.979], [3.674, 7.267, 7.75], [6.553, 3.558, 14.545], [10.28, 2.947, 6.579], [0.08, 6.668, 11.142], [5.704, 7.149, 13.017], [1.913, 8.318, 12.669], [6.583, 2.825, 10.722], [8.251, 0.598, 16.843], [0.056, 8.493, 7.635], [9.87, 8.713, 6.182], [3.053, 2.922, 13.938], [6.535, 0.929, 14.655], [0.943, 5.374, 11.698], [4.466, 2.123, 13.655], [5.394, 6.847, 14.535], [1.851, 0.089, 17.083], [9.252, 5.818, 6.632], [8.962, 2.128, 7.117], [5.662, 8.581, 10.476], [2.989, 9.416, 17.175], [9.746, 4.379, 5.988], [3.961, 7.389, 9.346], [6.796, 8.162, 7.893], [7.65, 5.815, 7.037], [4.055, 0.388, 8.473], [0.745, 3.134, 7.894], [3.01, 8.597, 11.479], [5.033, 6.415, 22.992], [8.557, 3.983, 20.77], [5.228, 0.256, 18.95], [8.624, 5.381, 19.307], [5.032, 2.531, 24.465], [6.791, 8.148, 20.321], [3.282, 3.827, 24.095], [1.377, 0.114, 19.171], [1.533, 2.532, 24.468], [6.784, 9.078, 24.093], [10.283, 0.048, 22.707], [6.782, 2.577, 22.511], [6.875, 6.742, 18.76], [5.035, 7.783, 24.463], [5.032, 10.223, 24.517], [4.938, 2.127, 17.211], [3.281, 2.576, 22.51], [1.43, 5.369, 19.13], [3.283, 9.077, 24.093], [8.527, 9.234, 20.585], [6.78, 3.827, 24.095], [10.292, 2.784, 20.409], [5.121, 6.699, 20.82], [1.634, 3.927, 20.557], [3.283, 0.049, 22.703], [10.214, 9.405, 18.723], [8.531, 6.413, 22.993], [10.286, 7.828, 22.506], [1.464, 1.434, 20.866], [8.528, 1.432, 20.792], [10.283, 9.075, 24.094], [10.231, 4.161, 18.896], [3.284, 5.3, 22.706], [10.127, 7.208, 15.56], [5.14, 1.438, 20.836], [1.532, 6.413, 22.991], [4.889, 9.17, 20.255], [10.261, 6.664, 18.959], [6.859, 1.539, 18.871], [8.533, 7.782, 24.464], [8.532, 10.224, 24.522], [6.825, 2.809, 20.425], [4.925, 3.905, 20.336], [2.649, 8.812, 18.628], [10.284, 2.575, 22.513], [8.56, 0.17, 18.982], [10.258, 8.116, 20.381], [3.256, 2.606, 20.404], [9.024, 5.027, 16.537], [5.034, 1.164, 22.992], [3.284, 7.826, 22.508], [1.532, 4.973, 24.518], [5.032, 4.973, 24.52], [5.25, 5.478, 19.156], [1.532, 1.163, 22.995], [8.534, 2.532, 24.468], [6.969, 4.214, 18.826], [10.292, 1.438, 18.894], [8.529, 4.973, 24.521], [6.781, 5.299, 22.705], [1.525, 6.646, 20.806], [6.786, 7.828, 22.507], [1.532, 7.782, 24.462], [6.785, 0.051, 22.705], [1.534, 10.223, 24.52], [3.218, 7.917, 20.367], [10.282, 3.827, 24.097], [6.866, 9.482, 18.755], [3.357, 6.296, 18.96], [8.479, 6.702, 20.85], [8.535, 1.165, 22.996], [10.28, 5.3, 22.707], [4.913, 4.865, 17.134], [1.493, 9.209, 20.704], [2.894, 3.583, 18.403], [3.282, 1.005, 19.177], [0.794, 4.98, 14.375], [4.887, 6.458, 11.737], [7.408, 2.962, 16.7], [1.808, 2.006, 13.724], [3.947, 3.415, 17.059], [4.161, 10.233, 14.63], [4.516, 9.982, 17.174], [3.146, 3.49, 15.51], [10.068, 2.44, 13.015], [1.295, 5.575, 16.989], [7.455, 7.004, 15.884], [3.389, 6.234, 15.642], [8.891, 4.462, 12.93], [0.28, 9.656, 15.417], [-0.011, 5.64, 15.884]]}, "run_times": ["melt and quench of 2 cells with the learned potential PET-MAD, 64 runs (163 atoms): 2,560 to 5,248 s each on 4 vCPUs (AMD EPYC, Intel Xeon).", "r²SCAN relaxation, 128 runs (163 atoms): 107 to 1,574 s each on 16 vCPUs (AMD EPYC, Intel Xeon).", "HSE06 single point, 4 runs (163 atoms): 439 to 1,027 s each on 16 vCPUs (AMD EPYC, Intel Xeon)."]}